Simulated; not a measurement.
{"formula": "La2Ni4ZnSb3", "space_group": "P-4m2", "property": "orbital make-up of the electronic states", "method": {"name": "r²SCAN, with Löwdin's projections of the states", "program": "our DFT code", "known_error": "In our tests on 61 crystals, our DFT code and VASP agreed within 0.05 eV on a centre and 1 point on a share nine times in ten, but another choice of orbitals often changes a share by 10 to 60% of itself, and typically moves a centre by 0.1 eV, or by 0.3 for an early metal's d and 0.7 for a metal's p."}, "notes": ["Our DFT code projects the states on free atoms' orbitals, made orthogonal by Löwdin's method, and our own script averages over energy, so counts and shares are approximate.", "A shell's centre is the mean energy of the middle 80% of its filled states, over all its element's atoms, and its marks are the means around their 10% and 90% points. Its count includes its share of the bonds, so a formally empty shell has one too.", "In our tests against measurement (in arXiv:1505.05245 and arXiv:2007.11150), r²SCAN put the d states of Zn and Cd 1.6 to 3.2 eV too high.", "Energies are from the Fermi level, and states are counted down to −12 eV, or −17 for La 5d, Zn 3d, Sb 5s and Sb 5p. A shell may have gaps between its marks, so its centre is a mean and needn't be a level. Weight in a distant band can pull a mark far out, and the centre too.", "Densities of states are of both spins, and are converged to about 5%, except beside narrow peaks and in dips. Those at the Fermi level are averaged over about 0.1 eV, so beside a steep edge they take in its tail.", "The rest of the states lies in shells that aren't named, such as most elements' outer s, or in no orbital, as between the atoms. Most metals' empty p shells aren't projected on, so their neighbours' counts and shares take in part of that weight.", "The d shell of La is wide enough to take in part of the neighbours' states, so its weight in the filled states and at the Fermi level can be too high.", "The f shell of La is empty in the free atom, so its count is mixed in from other states, and its weight in the filled states and at the Fermi level depends much on the projection.", "These states are calculated without spin–orbit coupling, which would split Sb 5p."], "values": {"filled_shells": {"La 5d": {"electrons_per_atom": 2.4, "centre_eV": -2.57, "lower_mark_eV": null, "upper_mark_eV": -0.3}, "La 4f": {"electrons_per_atom": 0.2, "centre_eV": -1.81, "lower_mark_eV": -4.9, "upper_mark_eV": -0.2}, "Ni 3d": {"electrons_per_atom": 9.0, "centre_eV": -1.78, "lower_mark_eV": -3.2, "upper_mark_eV": -0.8}, "Zn 3d": {"electrons_per_atom": 10.0, "centre_eV": -7.35, "lower_mark_eV": -7.5, "upper_mark_eV": -7.2}, "Sb 5s": {"electrons_per_atom": 1.5, "centre_eV": -10.18, "lower_mark_eV": -10.9, "upper_mark_eV": -6.8}, "Sb 5p": {"electrons_per_atom": 3.7, "centre_eV": -3.65, "lower_mark_eV": -5.5, "upper_mark_eV": -1.2}}, "states_at_the_fermi_level_per_eV_per_atom": 0.51, "mean_states_per_eV_per_atom_in_ranges_from_the_fermi_level": {"−1.5 to 0 eV": 1.01, "−0.3 to 0 eV": 0.61, "0 to 0.3 eV": 0.47, "0 to 1.5 eV": 0.36}, "shares_at_the_fermi_level_percent": {"Ni 3d": 37, "La 5d": 28, "Sb 5p": 15, "La 4f": 4, "Sb 5s": 1, "the rest": 16}, "states_at_the_fermi_level_per_eV_per_atom_of_its_element": {"La 5d": 0.71, "La 4f": 0.091, "Ni 3d": 0.47, "Zn 3d": 0.01, "Sb 5s": 0.018, "Sb 5p": 0.26}}, "structure": {"cell": {"a": 4.38, "c": 10.076}, "sites": [["La", "2g", 0, 0.5, 0.2453], ["Ni", "1a", 0, 0, 0], ["Ni", "1b", 0.5, 0.5, 0], ["Ni", "2g", 0, 0.5, 0.6203], ["Zn", "1c", 0.5, 0.5, 0.5], ["Sb", "1d", 0, 0, 0.5], ["Sb", "2g", 0, 0.5, 0.87]], "relaxed_in": "r²SCAN", "starting_structure": "a calculated one from the Alexandria database"}, "ground_state": {"method": "r²SCAN", "program": "our DFT code", "energy_above_hull_meV_per_atom": 18, "magnetic_order": "none"}, "notes_on_the_results": {"notes": ["Part of La 5d lies far down, among the s bands, which pull its lower mark down to −7.7 eV, so that isn't given as a value.", "Within 1.5 eV of the Fermi level the density of states, per eV and atom and averaged over about 0.1 eV, is highest (2.71) at the lower end of that range. Within 1.5 eV of the Fermi level it is lowest (0.25) at +1.05 eV."]}, "run_times": {"this_property": ["Our DFT code, r²SCAN single point with density of states (10 atoms, 256 k-points, 1,575-point k-mesh for the density of states): 47 s on 16 vCPUs (AMD EPYC)."]}}